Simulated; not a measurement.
{"formula": "GeS", "space_group": "Pnma", "property": "barrier to an ion's migration", "of": {"ion": "Ge", "charge": 2, "mechanism": "vacancy", "path": "the easiest that leads in all three directions"}, "method": {"name": "r²SCAN+rVV10 in a supercell, on paths from nudged elastic bands in the learned potential PET-MAD", "program": "The DFT code, with UPET 0.3.1 and ASE 3.30 for the paths", "known_error": "For doubly charged ions in crystals without moments we have compared only four barriers with measurements, which plain r²SCAN missed by 0.1 to 0.3 eV, three of them too low."}, "notes": ["The barrier is the least energy, above the lowest form of one isolated vacancy, at which the hops that were found join into one network in three directions. The energy to make the vacancy, its binding to other defects, and zero-point motion are left out.", "The potential's own values and the size corrections come from structures that the learned potential PET-MAD relaxed and DFT didn't. The potential was trained on r²SCAN, and has no notion of charge.", "Each energy has its own size correction, for the strain between the defect and its periodic copies, which the potential finds in a cell of 320 atoms.", "Fixed settings of the search for hops, unless a run says otherwise: BFGS relaxes the defect's forms to 0.015 eV/Å or for 150 steps, whichever comes first. A band starts with 5 to 9 images between its ends, and has springs of 1 eV/Å² and the improved tangent. FIRE moves it to 0.3 eV/Å or for 25 steps, and then, with its top image climbing and looser limits for the others, to 0.04 eV/Å or for 80 steps. A band that passes a resting place is split there. A top image that hasn't settled is then moved on its own, by BFGS. A hop is given up if its ends relax to other places, if over 0.12 eV/Å is left on its top image, or if an atom jumps over 2.2 Å between images. In a larger cell BFGS relaxes each form and saddle to 0.01 eV/Å or for 110 steps, with a saddle kept from moving along its band. Any band still running 120 minutes into the search is stopped, and so is any relaxation at 180 minutes.", "Fixed settings of DFT's correction of a hop: it takes up to 10 quasi-Newton steps, which start from the potential's force constants and move no atom over 0.2 Å. They end once the next is predicted to change the energy by under 0.02 eV, or 0.06 after the last that is allowed, and that change is added. A saddle whose first forces reach 0.15 eV/Å (rms) is also tested by a step off it, if any step is left.", "The remaining notes are on the crystal's structure and ground state.", "The gap in r²SCAN+rVV10 is typically 20 to 30% too narrow, by our tests."], "caution": "Some of these results are doubtful; see the notes after them.", "structure": {"cell": {"a": 10.573, "b": 3.605, "c": 4.424}, "sites": [["Ge", "4c", 0.1244, 0.25, 0.1302], ["S", "4c", 0.3476, 0.25, 0.9902]], "relaxed_in": "r²SCAN+rVV10", "starting_structure": "a measured one from the Crystallography Open Database"}, "values": {"barrier_in_all_three_directions_eV": 1.32, "hops_calculated_in_DFT": [{"between": "two Ge sites", "length_Å": 3.9, "direction": "along ⟨122⟩", "saddle_above_the_lowest_form_eV": 0.93}, {"between": "two Ge sites", "length_Å": 3.39, "direction": "along ⟨121⟩", "saddle_above_the_lowest_form_eV": 1.32}], "neighbours_of_the_moving_ion": {"at_the_limiting_saddle": "2 S at 2.36 to 2.66 Å, 1 more S at 2.99 Å and 2 Ge at 2.99 to 3.30 Å", "nearest_other_atom_there": "S at 3.25 Å", "nearest_S_there_had_they_not_moved": "2.18 to 2.80 Å", "nearest_S_when_it_is_on_its_lattice_site": "3 at 2.43 Å"}, "size_correction_in_the_barrier_eV": 0.05, "by_the_learned_potential_alone": {"barrier_in_all_three_directions_eV": 1.18, "energies_along_the_limiting_hop_without_size_correction_eV": [0.0, 0.37, 0.8, 1.14, 1.06, 0.71, 0.35, 0.19, 0.0], "limiting_hop_bows_by_Å": 0.8}}, "ground_state": {"method": "r²SCAN+rVV10", "program": "dft", "energy_above_hull_meV_per_atom": 20, "magnetic_order": "none"}, "notes_on_the_results": {"notes": ["The supercell has 64 atoms and repeats every 11.4 Å, with the crystal's lattice held. The vacancy is made by removing Ge²⁺, against a uniform background charge, so no polaron goes with it. Ge has covalent bonds here, so a real vacancy may take a lower charge.", "On the potential's vacancy and saddle, r²SCAN+rVV10 found forces of 0.10 eV/Å (rms). Relaxing them in r²SCAN+rVV10 moved atoms by up to 0.08 Å. That took 1 step for the vacancy and 1 step for the saddle.", "The easiest path, which crosses the crystal along b, takes 0.91 eV, by a calculation that rests partly on structures which only the potential relaxed.", "To the potential this lattice is squeezed, with a mean pressure of 0.7 GPa, which can shift its own values.", "In the supercell the potential has 0.89 eV for the saddle that limits its own easiest path, and on the same structures, with no atom moved, a second potential, PET-OMat, has 0.80 eV.", "The search follows a limited number of forms and hops, and can miss a lower path. Of 6 candidate hops, 4 were followed to a saddle."]}, "run_times": {"this_property": ["The learned potential PET-MAD, relaxations and nudged elastic bands for a vacancy's hops (63 atoms, at least 4 paths, minima and saddles relaxed again with 319 atoms): 8.0 min on 16 vCPUs (Intel Xeon).", "The learned potential PET-MAD, finite-difference Hessian to precondition DFT's steps, 3 runs (63 atoms): 32 to 54 s each on 4 vCPUs, summing to 2.1 min.", "r²SCAN+rVV10 single point, 12 runs (63 atoms, 1 k-point, charged cell): 13 to 24 s each on 4 vCPUs (AMD EPYC), summing to 3.6 min.", "Together these used 2.5 vCPU-hours."]}}